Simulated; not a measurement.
{"formula": "La3RuTl", "space_group": "P6_3/m", "property": "Bader charges", "method": {"name": "r²SCAN, with Bader's analysis of the density", "program": "our DFT code", "known_error": "In our tests on over 100 crystals, our DFT code's and VASP's mean charges of an element differed by 0.01 e in the median, and by about 0.3 e at most, in perchlorates, where our DFT code's match a calculation with all the electrons."}, "notes": ["A Bader charge is not an oxidation state: in a salt it's usually smaller, and in an alloy it also counts how the atoms share the space.", "Our own script averages the atoms' charges, and gives any maximum of the density on a bond between two like atoms of a non-metal or metalloid to those atoms.", "Electrons between the atoms, as in an electride, count as an atom's unless the density has a maximum there.", "The values leave out spin–orbit coupling."], "structure": {"cell": {"a": 7.675, "c": 5.951}, "sites": [["La", "6h", 0.3552, 0.1375, 0.25], ["Ru", "2b", 0, 0, 0], ["Tl", "2c", "1/3", "2/3", 0.25]], "relaxed_in": "r²SCAN", "starting_structure": "a calculated one from the Open Quantum Materials Database"}, "values": {"mean_charges_e": {"La": 1.07, "Ru": -1.43, "Tl": -1.78}, "mean_basin_volumes_Å3": {"La": 27.0, "Ru": 24.6, "Tl": 46.3}}, "ground_state": {"method": "r²SCAN", "program": "our DFT code", "energy_above_hull_meV_per_atom": 0, "magnetic_order": "none"}, "run_times": {"this_property": ["Our DFT code, r²SCAN single point with Bader charges (10 atoms, 441 k-points): 37 s on 4 vCPUs (Intel Xeon)."]}}